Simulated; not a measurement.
{"formula": "NaPbO(AsO4)", "space_group": "C2/c", "property": "refractive index and optical absorption", "method": {"name": "r²SCAN by independent particles, moved to HSE06's gap, without excitons, local fields, phonons or spin–orbit coupling", "program": "dft", "known_error": "In our tests on 54 crystals with direct gaps over 1.2 eV, it missed the refractive index measured below the gap by 3% on average, while Abbe numbers were about a quarter too high, and absorption near the edge was often only half the measured."}, "notes": ["Local fields, which are strong in a molecule or a molecular ion, would lower the index most along its bonds, and can halve the birefringence. If p, d or f levels of Pb form a band edge, spin–orbit coupling mixes them, which can brighten a weak or forbidden transition, though not one that parity forbids, and can shrink the spread between polarisations.", "The onsets share the error of HSE06's gap. In our tests on 150 semiconductors to which it gave 1 to 4 eV, HSE06 missed the measured gap by 0.3 eV on average, and was up to about 1 eV too narrow in ionic ones.", "The remaining notes are on the crystal's structure and ground state.", "The gap in r²SCAN is typically 20 to 30% too narrow, by our tests."], "values": {"refractive_index_at_long_wavelengths": 1.91, "electronic_permittivity": 3.65, "refractive_index_at_589_nm": 1.97, "refractive_index_at_589_nm_by_polarisation": {"nearly perpendicular to the bc plane": 1.92, "along b": 1.96, "at 4° from c": 2.04}, "birefringence_at_long_wavelengths": 0.112, "birefringence_at_589_nm": 0.119, "abbe_number": 18, "onset_of_direct_absorption_at_1_per_μm_eV": 3.32, "onset_above_band_gap_eV": 0.51, "onset_of_direct_absorption_at_10_per_μm_eV": 3.98, "direct_absorption_at_589_nm_per_μm": 0, "efficiency_of_an_ideal_solar_cell_0.5_μm_thick_by_direct_absorption_percent": 1.8}, "structure": {"cell": {"a": 7.024, "b": 9.234, "c": 7.379, "beta": 113.8}, "sites": [["Na", "4e", 0, 0.338, 0.25], ["Pb", "4a", 0, 0, 0], ["As", "4e", 0, 0.6793, 0.25], ["O", "4e", 0, 0.0942, 0.25], ["O", "8f", 0.1184, 0.2162, 0.6368], ["O", "8f", 0.1698, 0.4326, 0.9214]], "relaxed_in": "r²SCAN", "starting_structure": "a calculated one from the Alexandria database"}, "ground_state": {"method": "r²SCAN", "program": "dft", "energy_above_hull_meV_per_atom": 10, "magnetic_order": "none"}, "notes_on_the_results": {"notes": ["Every transition is moved up by 1.04 eV, which makes the least direct gap 2.90 eV, as in HSE06. The band gap in HSE06 is 2.81 eV, and without phonons nothing is absorbed between the two.", "The transition across r²SCAN's least direct gap, at Γ, is forbidden or nearly so: its Kane energy 2|p|²/m is under 0.01 eV. The first transition at that point whose mean Kane energy is 1 eV or more lies 0.77 eV higher.", "Direct absorption that is under 1 per μm, but can still matter in a thick piece, begins at the least direct gap of 2.90 eV.", "Some polarisation reaches 1 per μm at 3.28 eV, and at 3.63 eV all of them do, a spread of 0.35 eV. The first polarisation lies nearly perpendicular to the bc plane and the last at 4° from c, 89° apart.", "Up to 10 eV, the mean ε₂, smoothed by 0.1 eV, has peaks of 2.5 at 5.2 eV and 2.9 at 8.0 eV.", "Sunlight (AM1.5G) offers 3.0 mA/cm² above the band gap of 2.81 eV, of which a film 500 nm thick on a mirror, with no reflection at its front, absorbs 0.8 by direct transitions. With only the radiative loss of a perfect absorber with that gap, a film's efficiency would be 1.8%."]}, "run_times": {"this_property": ["HSE06 single point with band energies (16 atoms, 45 k-points, bands at 5 k-points): 13 s on 16 vCPUs (AMD EPYC).", "r²SCAN single point with independent-particle optics (16 atoms, 84 k-points, 116 bands, k·p interpolation between the k-points): 76 s on 4 vCPUs (Intel Xeon).", "r²SCAN single point with independent-particle optics (16 atoms, 84 k-points, 1 k-point for the optics, 24 empty bands): 19 s on 4 vCPUs (Intel Xeon).", "Together these used 9.8 vCPU-minutes."]}}